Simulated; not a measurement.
{"material": "amorphous BeGeO₃ on GaN", "family": "amorphous insulators on GaN and silicon carbide", "design": {"channel": "GaN", "host": "Be", "guest": "Ge", "share": 0.5, "nitrogen": 0}, "what": "one cell of amorphous BeGeO₃", "formula": "Be25Ge25O75", "method": "Quenched from the melt with the learned potential PET-MAD, which also gave the vibrations, and relaxed with its cell in r²SCAN (our DFT code). The gap with vibrations is from one snapshot, so its difference from the gap at rest is noisy. A gap is at Γ. It passes over one filled level for every 20 anions, and up to as many empty ones that are spread over fewer than ten atoms. The optical permittivity is from r²SCAN in VASP.", "check_against_measurements": {"summary": "Barriers for holes were compared with 18 photoemission values from three groups, mostly of simple oxides on GaN. A change of insulator within one group's values was 0.63 eV off, against 1.03 eV for predicting no change, but among the metal oxides alone it was hardly better than predicting no change. Barriers for electrons failed the same check (1.6 eV off, no better than no change), and oxynitrides, the interface's own dipole and the other properties are unchecked.", "properties": {"barrier for holes": {"bar": "missed, with an error in a change of 0.63 eV, where 0.5 was allowed and predicting no change gives 1.03", "least_change_taken_as_resolved": "0.65 eV"}}, "failed": {"barrier for electrons": "an error in a change of 1.63 eV, against a bar of 0.50 and 1.60 for predicting no change"}}, "known_limit": "Against 12 measured cases on GaN and SiC, ten of this method's conduction edges were within about 0.8 eV, as often high as low. MgO's was about 3 eV too low, and that of an oxide of Al and Ti 1.5 eV too high. So a change in the barrier for electrons between insulators was no better than predicting none.", "caveats": ["By our own rule, a cell is partly crystallised if its cations' strongest Bragg peak is over half a perfect crystal's. Glassy ones have 0.15 to 0.4 of it, and some lie between.", "The hybrid's gaps of these glasses can miss those of real films by about 2 eV either way. Silica's is 9.9 eV against a measured 8.9 (Afanas'ev and Stesmans, 2000), and MgO's barriers on GaN are 2.3 eV for holes and 0.1 for electrons, against a measured 1.2 and 2.8 (Supardan and colleagues, 2019)."], "quench_ps": 15.0, "partly_crystallised": false, "density_g_cm3": 3.434, "optical_permittivity_zz": 2.688, "gap_ev": {"r2scan": 3.771, "hse06": 4.989, "dielectric_dependent_pbe0": 7.046, "dielectric_dependent_pbe0_with_vibrations": 6.705}, "cations": {"Be": {"anions_around": 3.64, "median_bond_angstrom": 1.624}, "Ge": {"anions_around": 4.28, "median_bond_angstrom": 1.763}}, "largest_force_left_ev_angstrom": 0.039, "structure_from_learned_potential": {"lattice_angstrom": [[11.616, 0.0, 0.0], [0.0, 11.616, 0.0], [0.0, 0.0, 11.616]], "sites_fractional": [["O", 0.1129, 0.8399, 0.4059], ["O", 0.764, 0.014, 0.9908], ["O", 0.2628, 0.5182, 0.9296], ["O", 0.9197, 0.4065, 0.1904], ["Be", 0.1508, 0.268, 0.8296], ["O", 0.2868, 0.4775, 0.2521], ["Be", 0.0685, 0.6666, 0.7908], ["O", 0.5037, 0.0979, 0.7527], ["Be", 0.4284, 0.5359, 0.2304], ["O", 0.4276, 0.3366, 0.6263], ["O", 0.531, 0.5526, 0.5673], ["O", 0.9104, 0.8304, 0.9779], ["Ge", 0.7332, 0.5801, 0.0662], ["O", 0.9777, 0.6299, 0.4654], ["Be", 0.4965, 0.7673, 0.344], ["O", 0.1003, 0.9592, 0.7547], ["Be", 0.1458, 0.5937, 0.0003], ["Be", 0.8353, 0.8967, 0.7149], ["Be", 0.423, 0.8663, 0.6907], ["Be", 0.2663, 0.6831, 0.644], ["Ge", 0.5543, 0.4066, 0.606], ["Ge", 0.8169, 0.5914, 0.4101], ["Ge", 0.769, 0.3311, 0.4576], ["Ge", 0.1104, 0.6847, 0.4046], ["O", 0.8842, 0.6129, 0.0562], ["Be", 0.1553, 0.1564, 0.6489], ["Ge", 0.0219, 0.3051, 0.4974], ["O", 0.7478, 0.254, 0.0627], ["Be", 0.6196, 0.6315, 0.486], ["O", 0.8695, 0.8657, 0.5841], ["O", 0.2459, 0.8894, 0.1889], ["Be", 0.4915, 0.1241, 0.8868], ["O", 0.6537, 0.706, 0.0794], ["O", 0.4567, 0.5577, 0.0921], ["Ge", 0.6064, 0.5211, 0.8266], ["O", 0.9084, 0.035, 0.419], ["Ge", 0.573, 0.0051, 0.6528], ["Be", 0.8363, 0.7284, 0.632], ["O", 0.0683, 0.3557, 0.3621], ["O", 0.5534, 0.7459, 0.4621], ["O", 0.2054, 0.8749, 0.9607], ["O", 0.7004, 0.0378, 0.5833], ["Ge", 0.6828, 0.1162, 0.0616], ["Ge", 0.8004, 0.9583, 0.4898], ["O", 0.2487, 0.694, 0.3301], ["O", 0.2915, 0.2713, 0.3197], ["O", 0.0364, 0.4179, 0.596], ["O", 0.4548, 0.9541, 0.5665], ["O", 0.0016, 0.0619, 0.9655], ["O", 0.1646, 0.2817, 0.9621], ["O", 0.665, 0.5544, 0.377], ["Be", 0.9513, 0.7107, 0.9783], ["Ge", 0.79, 0.3249, 0.1862], ["O", 0.421, 0.7934, 0.0368], ["O", 0.2858, 0.147, 0.6732], ["O", 0.7605, 0.6636, 0.5332], ["O", 0.7076, 0.3271, 0.3145], ["O", 0.8594, 0.6228, 0.2677], ["O", 0.6505, 0.4234, 0.7237], ["Ge", 0.951, 0.0736, 0.2816], ["O", 0.2218, 0.6618, 0.0981], ["Ge", 0.2471, 0.4893, 0.7782], ["Be", 0.4514, 0.8078, 0.5154], ["Ge", 0.6146, 0.9754, 0.2944], ["O", 0.7165, 0.5331, 0.9245], ["Ge", 0.2934, 0.2105, 0.016], ["O", 0.0964, 0.1034, 0.2891], ["O", 0.1881, 0.7408, 0.7453], ["Be", 0.4612, 0.629, 0.6614], ["O", 0.6998, 0.4647, 0.1581], ["O", 0.5575, 0.8729, 0.7316], ["O", 0.3888, 0.8491, 0.3987], ["O", 0.9589, 0.6664, 0.69], ["O", 0.6379, 0.3128, 0.5237], ["O", 0.3373, 0.9369, 0.7667], ["O", 0.1091, 0.5387, 0.7528], ["Ge", 0.0001, 0.0557, 0.8147], ["O", 0.0754, 0.4958, 0.0641], ["Be", 0.6389, 0.769, 0.7531], ["Be", 0.3548, 0.0763, 0.7607], ["Be", 0.3762, 0.3725, 0.2858], ["Ge", 0.0374, 0.5677, 0.6036], ["O", 0.48, 0.4497, 0.8739], ["O", 0.881, 0.2415, 0.4994], ["O", 0.6846, 0.0743, 0.2063], ["Be", 0.6247, 0.4549, 0.2924], ["Ge", 0.2415, 0.1332, 0.2761], ["O", 0.7192, 0.9041, 0.3771], ["Be", 0.3299, 0.2723, 0.674], ["O", 0.3384, 0.5702, 0.6959], ["O", 0.4626, 0.6651, 0.2613], ["Be", 0.1161, 0.3688, 0.0614], ["O", 0.3548, 0.1425, 0.8949], ["O", 0.1711, 0.6341, 0.5453], ["O", 0.2874, 0.022, 0.3704], ["Be", 0.1884, 0.364, 0.2833], ["Ge", 0.9677, 0.5521, 0.1772], ["O", 0.5613, 0.6543, 0.7664], ["Be", 0.414, 0.9907, 0.4272], ["O", 0.5527, 0.1284, 0.9968], ["O", 0.3732, 0.3323, 0.061], ["Ge", 0.5163, 0.7291, 0.1341], ["O", 0.923, 0.9679, 0.18], ["O", 0.0842, 0.5966, 0.2663], ["Ge", 0.3951, 0.4661, 0.9953], ["O", 0.3901, 0.7508, 0.6239], ["Ge", 0.2075, 0.8736, 0.8113], ["O", 0.8693, 0.0126, 0.7653], ["O", 0.8541, 0.4532, 0.4599], ["O", 0.5493, 0.8497, 0.2348], ["Be", 0.2201, 0.6012, 0.229], ["O", 0.0742, 0.1821, 0.7648], ["O", 0.9046, 0.2147, 0.2418], ["Ge", 0.2483, 0.8603, 0.3364], ["Be", 0.0104, 0.3098, 0.2449], ["O", 0.5142, 0.0511, 0.3692], ["O", 0.4932, 0.4291, 0.2835], ["O", 0.1264, 0.31, 0.1747], ["Ge", 0.2731, 0.8016, 0.0714], ["O", 0.7664, 0.7839, 0.7419], ["O", 0.2426, 0.3404, 0.759], ["O", 0.1138, 0.197, 0.5357], ["O", 0.0632, 0.6711, 0.9241], ["O", 0.286, 0.1159, 0.1305], ["Ge", 0.9012, 0.9656, 0.0302]]}, "structure_after_r2scan": {"lattice_angstrom": [[11.532, -0.127, -0.016], [-0.127, 11.555, 0.031], [-0.016, 0.031, 11.762]], "sites_fractional": [["O", 0.1148, 0.8391, 0.4024], ["O", 0.7612, 0.0108, 0.9906], ["O", 0.2606, 0.5212, 0.9297], ["O", 0.9189, 0.405, 0.1975], ["Be", 0.1494, 0.2675, 0.834], ["O", 0.2858, 0.4775, 0.252], ["Be", 0.0671, 0.6633, 0.7904], ["O", 0.5047, 0.1015, 0.7504], ["Be", 0.4279, 0.5356, 0.2291], ["O", 0.425, 0.3383, 0.6267], ["O", 0.5317, 0.5542, 0.5686], ["O", 0.9077, 0.8272, 0.9778], ["Ge", 0.7312, 0.5791, 0.0685], ["O", 0.9785, 0.6303, 0.4656], ["Be", 0.4977, 0.7673, 0.3441], ["O", 0.0983, 0.9553, 0.7608], ["Be", 0.1433, 0.5929, 0.0008], ["Be", 0.8366, 0.8954, 0.7127], ["Be", 0.424, 0.8687, 0.6874], ["Be", 0.2669, 0.6834, 0.6442], ["Ge", 0.5539, 0.4083, 0.608], ["Ge", 0.8183, 0.5919, 0.4087], ["Ge", 0.7656, 0.3299, 0.4561], ["Ge", 0.1125, 0.6837, 0.4046], ["O", 0.8838, 0.6112, 0.0585], ["Be", 0.1514, 0.156, 0.6528], ["Ge", 0.0195, 0.3027, 0.4981], ["O", 0.7553, 0.2541, 0.0624], ["Be", 0.6203, 0.6316, 0.485], ["O", 0.8696, 0.8678, 0.5834], ["O", 0.2513, 0.8891, 0.1878], ["Be", 0.4916, 0.1286, 0.8824], ["O", 0.6574, 0.7071, 0.0853], ["O", 0.4571, 0.5597, 0.0923], ["Ge", 0.6051, 0.5235, 0.8267], ["O", 0.9164, 0.034, 0.4193], ["Ge", 0.5753, 0.0103, 0.6515], ["Be", 0.8368, 0.7268, 0.6302], ["O", 0.0694, 0.3511, 0.3643], ["O", 0.5553, 0.7465, 0.461], ["O", 0.2098, 0.8744, 0.9604], ["O", 0.7041, 0.0412, 0.5811], ["Ge", 0.6836, 0.117, 0.0571], ["Ge", 0.8031, 0.9615, 0.4896], ["O", 0.2507, 0.6939, 0.3296], ["O", 0.2908, 0.27, 0.3183], ["O", 0.035, 0.4172, 0.594], ["O", 0.4563, 0.9576, 0.5657], ["O", 0.0006, 0.0589, 0.9685], ["O", 0.1632, 0.2807, 0.9648], ["O", 0.6648, 0.5535, 0.3773], ["Be", 0.9498, 0.7079, 0.9777], ["Ge", 0.788, 0.3218, 0.1894], ["O", 0.4248, 0.7946, 0.0378], ["O", 0.2829, 0.1474, 0.675], ["O", 0.7618, 0.6619, 0.5314], ["O", 0.7036, 0.3229, 0.3149], ["O", 0.8601, 0.6248, 0.2676], ["O", 0.6493, 0.4254, 0.7261], ["Ge", 0.9503, 0.0697, 0.2799], ["O", 0.2201, 0.6618, 0.0988], ["Ge", 0.2458, 0.4905, 0.7801], ["Be", 0.4536, 0.808, 0.5139], ["Ge", 0.6167, 0.9793, 0.2934], ["O", 0.7131, 0.5366, 0.927], ["Ge", 0.2944, 0.2108, 0.0138], ["O", 0.0981, 0.0948, 0.2799], ["O", 0.1893, 0.7392, 0.7459], ["Be", 0.4616, 0.6297, 0.6612], ["O", 0.6985, 0.4625, 0.16], ["O", 0.5605, 0.8766, 0.7286], ["O", 0.3916, 0.8505, 0.399], ["O", 0.9582, 0.6649, 0.6881], ["O", 0.6349, 0.3155, 0.5251], ["O", 0.3386, 0.9368, 0.7647], ["O", 0.1069, 0.5366, 0.7522], ["Ge", 0.9997, 0.0522, 0.8197], ["O", 0.0731, 0.4943, 0.0659], ["Be", 0.639, 0.7713, 0.7524], ["Be", 0.3552, 0.0765, 0.7577], ["Be", 0.3749, 0.373, 0.2875], ["Ge", 0.037, 0.5675, 0.6029], ["O", 0.4757, 0.4536, 0.8729], ["O", 0.8755, 0.2396, 0.4995], ["O", 0.6815, 0.0788, 0.2012], ["Be", 0.6242, 0.455, 0.2921], ["Ge", 0.2431, 0.1314, 0.2715], ["O", 0.7227, 0.9097, 0.3751], ["Be", 0.3268, 0.274, 0.6778], ["O", 0.3375, 0.5709, 0.696], ["O", 0.4634, 0.665, 0.2612], ["Be", 0.1134, 0.3669, 0.0636], ["O", 0.3544, 0.1443, 0.8931], ["O", 0.1725, 0.6357, 0.5459], ["O", 0.2909, 0.0224, 0.3669], ["Be", 0.1878, 0.3625, 0.2832], ["Ge", 0.9665, 0.5515, 0.1793], ["O", 0.5599, 0.6564, 0.7662], ["Be", 0.4177, 0.9929, 0.427], ["O", 0.5551, 0.1339, 0.9903], ["O", 0.3734, 0.3347, 0.0587], ["Ge", 0.5185, 0.7309, 0.1357], ["O", 0.9154, 0.964, 0.1804], ["O", 0.0844, 0.594, 0.268], ["Ge", 0.3936, 0.4699, 0.9945], ["O", 0.3918, 0.752, 0.6222], ["Ge", 0.2086, 0.8717, 0.8128], ["O", 0.868, 0.0106, 0.7669], ["O", 0.8547, 0.4516, 0.4535], ["O", 0.5508, 0.8516, 0.236], ["Be", 0.2196, 0.601, 0.2293], ["O", 0.0738, 0.1797, 0.7691], ["O", 0.9033, 0.2113, 0.2456], ["Ge", 0.2513, 0.861, 0.334], ["Be", 0.0089, 0.3081, 0.2485], ["O", 0.5197, 0.0546, 0.3703], ["O", 0.4925, 0.4293, 0.2822], ["O", 0.1236, 0.3087, 0.1763], ["Ge", 0.276, 0.8019, 0.0715], ["O", 0.7679, 0.7808, 0.7394], ["O", 0.2413, 0.3407, 0.7629], ["O", 0.1083, 0.1948, 0.5409], ["O", 0.0612, 0.669, 0.9227], ["O", 0.291, 0.1173, 0.129], ["Ge", 0.8976, 0.9616, 0.0321]]}, "run_times": ["r²SCAN and HSE06 on the channel's crystal in our DFT code (4 atoms): 11 s on 16 vCPUs (Intel Xeon).", "melt, quench and vibrations of the glass with PET-MAD, 6 runs (125 atoms): 2,132 to 2,856 s each on 4 vCPUs (AMD EPYC).", "r²SCAN relaxation of the glass in our DFT code, 6 runs (125 atoms): 240 to 621 s each on 16 vCPUs (Intel Xeon).", "levels of the glass in our DFT code, once with HSE06 and twice with dielectric-dependent PBE0, 6 runs (125 atoms): 459 to 2,367 s each on 16 vCPUs (Intel Xeon).", "melt and quench of the insulator on the channel with PET-MAD, 10 runs (312 atoms): 1,367 to 1,935 s each on 16 vCPUs (AMD EPYC).", "r²SCAN relaxation of the stack in our DFT code, 10 runs (402 atoms): 409 to 1,261 s each on 16 vCPUs (Intel Xeon)."]}